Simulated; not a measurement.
{"material": "amorphous SiO₂/largely crystalline HfO₂ with an oxide layer of 50% Ga and 50% Li", "family": "dipole layers between amorphous silica and largely crystalline hafnia", "design": {"dopant": "Li", "codopant": "Ga", "share": 50}, "added_cations_1e14_per_cm2": {"Ga": 3.63, "Li": 3.63}, "method": "Learned potentials made this structure. NEP89 quenched the two films, and PET-MAD relaxed them, and then, with every mass set to 25 u, melted the middle of the stack at 5000 K, held it at 3200 K for 4.5 ps, cooled it to 1400 K in 9 ps and then to 100 K, and relaxed it. r²SCAN at 500 eV (PAW, Γ point, dipole correction) then relaxed it for up to 12 steps, towards 0.12 eV/Å. Atoms tagged 0 stayed where the potentials put them, and those tagged 2 moved as one body. The undoped stacks' and crystalline oxides' values were calculated beforehand in the DFT code, with the same PAW files. A threshold shift is the vacuum step of a blank, which is the same stack with a layer of HfO₂, less this stack's.", "check_against_measurements": "This method missed its check: for six elements, differences between mean shifts were 0.32 V off, where 0.25 was allowed and predicting no change gives 0.44. That supports a large change's direction, and not its size. The other quantities are unchecked. No measured shift was compared for Ga. No measured shift was compared for Li.", "limits": "There is no silicon channel, gate metal or fixed charge, and the layer was put at the interface by hand. The potentials have no explicit long-range electrostatics. PET-MAD's energies favour large dipoles more than r²SCAN's do, so it probably exaggerates differences between layers. The slab's free faces can set its gap. The melt's height is fixed by an assumed volume for each oxide, which the added thickness mostly repeats.", "note": "This is one small glass. Its step scatters from glass to glass by 0.6 to 1.2 V, depending on the layer, so only the mean of many is a prediction. A state's shares are as the DFT code divides it among the atoms, and another division would give other shares.", "zero_of_the_shifts": "The blank only adds HfO₂ to HfO₂, which should shift nothing, yet its vacuum step lies 0.26 ± 0.05 V from that of the stack with no layer, for an unknown cause. So the zero of these shifts is unsure by about that much, and those from the blank were mostly more negative than the measured ones.", "threshold_shift_of_all_cells_V": {"mean": -0.603, "standard_error": 0.082, "cells": 127, "mean_from_the_stack_with_no_layer": -0.336}, "r2SCAN": {"vacuum_step_hafnia_less_silica_eV": -0.438, "slab_gap_eV": 4.063, "highest_filled_state_shares": {"O": 0.95, "Si": 0.0, "Hf": 0.05, "Li": 0.0, "Ga": 0.0}, "lowest_empty_state_shares": {"O": 0.58, "Si": 0.04, "Hf": 0.23, "Li": 0.02, "Ga": 0.13}, "threshold_shift_V": -1.207, "largest_force_left_eV_per_angstrom": 0.088, "dopants": {"Ga": {"effective_coordination_number": 3.77, "oxygen_bond_angstrom": 1.838, "share_of_its_oxygens_on_Si": 0.47, "share_of_its_oxygens_on_Hf": 0.8}, "Li": {"effective_coordination_number": 3.35, "oxygen_bond_angstrom": 2.003, "share_of_its_oxygens_on_Si": 0.43, "share_of_its_oxygens_on_Hf": 0.71}}, "Si_O_Si_bridges": 41, "oxygens_on_one_Si": 14, "O_O_bonds": 0}, "structure_from_the_learned_potentials": {"cell_angstrom": [10.5, 10.5, 28.0], "elements": "O O O O O O Si Si Si O O O Si O Si Si Si Si O O O O O Si O O O Si O O Si O O O Si O O O Si O O Si O O O O O Si Si O Si O O O O O Si O O Si O Si O Si Si Si O O Si O O O O Hf Hf O Hf Hf O O Hf O O O Hf O O O O O O O Hf O Hf O O O O O Hf Hf O O O Hf Hf Hf O Hf O Hf O O O Hf O Hf O O O O O Hf O O O O O Hf O O Hf O Hf O O O Hf O O Hf Hf O Li O O Ga Li O Ga Ga O O O O Li O Ga Li", "tags": "1100110000001101000110000111010110110110110000010000101110000101010101111222211212222121212221212122212221121111211212122121111222121111111122121111111111111111", "positions_angstrom": [[0.61, 5.594, 12.213], [2.789, 5.348, 10.571], [2.245, 6.961, 6.006], [9.739, 0.756, 5.219], [9.858, 1.405, 9.983], [5.716, 0.118, 10.72], [4.377, 3.445, 6.787], [8.325, 4.834, 6.567], [2.793, 5.748, 6.934], [3.972, 4.904, 6.155], [1.731, 2.239, 8.857], [9.006, 8.667, 5.547], [4.134, 4.882, 18.467], [5.552, 4.5, 19.175], [6.05, 4.673, 8.795], [6.075, 1.119, 12.026], [5.438, 9.182, 6.623], [8.047, 7.608, 6.344], [8.058, 1.578, 6.99], [1.602, 1.058, 11.35], [3.819, 7.769, 10.658], [2.16, 9.079, 7.756], [0.265, 2.458, 6.796], [9.608, 6.411, 8.578], [4.755, 3.789, 8.347], [7.102, 4.078, 9.863], [3.684, 9.429, 12.805], [9.285, 10.374, 10.099], [3.973, 8.956, 5.948], [8.62, 4.512, 12.061], [6.451, 1.424, 6.867], [7.108, 2.301, 11.657], [2.635, 3.722, 12.641], [10.213, 9.863, 7.426], [9.537, 5.859, 11.746], [0.778, 3.526, 10.812], [1.187, 9.284, 5.348], [5.368, 5.913, 9.616], [3.57, 2.599, 13.366], [9.506, 5.06, 7.68], [9.47, 6.094, 10.141], [1.753, 4.585, 11.566], [5.422, 9.258, 8.266], [1.712, 4.614, 7.406], [3.032, 2.526, 6.673], [6.487, 8.022, 6.217], [5.645, 2.652, 6.155], [3.807, 6.374, 9.791], [9.346, 2.083, 6.129], [3.34, 6.514, 8.246], [2.411, 8.58, 6.22], [6.914, 4.845, 7.414], [6.784, 0.222, 13.173], [8.411, 7.38, 7.953], [0.14, 9.469, 9.807], [7.884, 10.154, 9.246], [0.86, 2.017, 10.234], [0.404, 7.352, 8.349], [8.251, 6.157, 5.63], [1.647, 2.975, 7.428], [6.047, 0.08, 6.064], [4.292, 8.059, 12.215], [5.942, 1.275, 8.4], [7.202, 3.915, 11.469], [10.173, 9.781, 5.805], [6.26, 10.382, 9.182], [8.738, 3.546, 5.646], [5.983, 7.972, 12.27], [0.667, 8.96, 8.37], [4.582, 1.764, 12.329], [10.5, 9.939, 16.992], [2.616, 1.374, 13.942], [4.09, 0.851, 16.43], [2.03, 4.364, 21.249], [9.027, 4.358, 21.255], [0.278, 0.222, 20.957], [0.284, 6.947, 22.35], [5.979, 9.742, 16.816], [4.736, 9.551, 18.469], [7.281, 5.473, 20.97], [5.554, 2.62, 16.091], [7.281, 0.224, 20.964], [5.533, 5.804, 22.781], [0.263, 2.944, 20.766], [3.78, 1.694, 22.35], [1.344, 7.252, 18.416], [2.028, 0.554, 22.767], [0.728, 4.441, 16.802], [5.527, 2.992, 22.734], [1.842, 1.807, 18.13], [2.038, 8.247, 22.713], [3.797, 8.196, 20.762], [0.274, 1.696, 22.349], [8.65, 9.062, 14.614], [3.788, 6.949, 22.349], [10.294, 7.572, 15.983], [9.034, 8.245, 22.727], [6.984, 2.895, 14.551], [2.034, 5.808, 22.773], [2.022, 2.994, 22.716], [5.534, 9.609, 21.245], [0.1, 0.559, 18.64], [9.03, 0.549, 22.775], [3.783, 0.224, 20.955], [5.538, 8.246, 22.725], [7.311, 2.606, 18.791], [7.794, 8.846, 12.796], [5.533, 4.358, 21.258], [2.602, 4.539, 19.078], [3.679, 0.855, 18.493], [8.796, 6.402, 17.704], [3.343, 9.946, 14.913], [5.525, 0.549, 22.773], [8.69, 4.18, 19.045], [9.334, 2.428, 16.127], [7.277, 1.695, 22.357], [5.158, 9.18, 15.169], [9.029, 9.608, 21.248], [8.934, 1.533, 18.677], [9.036, 5.802, 22.779], [3.788, 2.945, 20.769], [6.789, 6.424, 14.582], [3.785, 5.471, 20.965], [3.089, 8.1, 18.261], [2.125, 9.924, 19.094], [5.515, 1.676, 18.476], [2.773, 8.833, 16.439], [9.021, 2.992, 22.733], [7.276, 2.942, 20.772], [2.032, 9.613, 21.242], [9.376, 9.479, 19.171], [0.28, 5.47, 20.964], [10.081, 7.921, 18.106], [1.285, 9.71, 14.146], [9.245, 4.213, 17.009], [7.01, 3.652, 17.078], [6.874, 0.913, 16.224], [3.962, 3.776, 17.194], [8.29, 1.484, 14.795], [7.362, 8.414, 17.01], [0.278, 8.195, 20.764], [7.286, 6.949, 22.356], [8.231, 7.116, 15.749], [7.287, 8.194, 20.767], [0.48, 5.818, 15.463], [3.959, 6.742, 13.121], [9.051, 5.269, 15.337], [2.038, 3.566, 17.611], [3.412, 0.285, 11.442], [8.864, 9.88, 11.569], [5.668, 6.153, 13.226], [0.995, 0.789, 13.12], [4.165, 6.435, 18.021], [6.043, 4.663, 12.292], [9.849, 1.241, 13.591], [8.865, 7.117, 12.505], [7.378, 5.755, 18.997], [4.368, 3.214, 14.587], [10.458, 9.26, 15.276], [7.763, 4.599, 14.167]]}, "structure_after_r2SCAN": {"cell_angstrom": [10.5, 10.5, 28.0], "elements": "O O O O O O Si Si Si O O O Si O Si Si Si Si O O O O O Si O O O Si O O Si O O O Si O O O Si O O Si O O O O O Si Si O Si O O O O O Si O O Si O Si O Si Si Si O O Si O O O O Hf Hf O Hf Hf O O Hf O O O Hf O O O O O O O Hf O Hf O O O O O Hf Hf O O O Hf Hf Hf O Hf O Hf O O O Hf O Hf O O O O O Hf O O O O O Hf O O Hf O Hf O O O Hf O O Hf Hf O Li O O Ga Li O Ga Ga O O O O Li O Ga Li", "tags": "1100110000001101000110000111010110110110110000010000101110000101010101111222211212222121212221212122212221121111211212122121111222121111111122121111111111111111", "positions_angstrom": [[0.631, 5.546, 12.208], [2.782, 5.314, 10.531], [2.245, 6.961, 6.006], [9.739, 0.756, 5.219], [9.87, 1.38, 9.987], [5.74, 0.057, 10.684], [4.377, 3.445, 6.787], [8.325, 4.834, 6.567], [2.793, 5.748, 6.934], [3.972, 4.904, 6.155], [1.731, 2.239, 8.857], [9.006, 8.667, 5.547], [4.238, 4.637, 18.247], [5.655, 4.226, 18.928], [6.05, 4.673, 8.795], [6.116, 1.078, 11.963], [5.438, 9.182, 6.623], [8.047, 7.608, 6.344], [8.058, 1.578, 6.99], [1.688, 1.012, 11.265], [3.804, 7.754, 10.603], [2.16, 9.079, 7.756], [0.265, 2.458, 6.796], [9.608, 6.411, 8.578], [4.755, 3.789, 8.347], [7.134, 4.068, 9.814], [3.788, 9.417, 12.688], [9.283, 10.354, 10.08], [3.973, 8.956, 5.948], [8.64, 4.458, 12.007], [6.451, 1.424, 6.867], [7.156, 2.23, 11.53], [2.684, 3.687, 12.587], [10.213, 9.863, 7.426], [9.557, 5.81, 11.744], [0.779, 3.487, 10.815], [1.187, 9.284, 5.348], [5.37, 5.902, 9.618], [3.635, 2.556, 13.281], [9.506, 5.06, 7.68], [9.485, 6.101, 10.143], [1.771, 4.543, 11.545], [5.422, 9.258, 8.266], [1.712, 4.614, 7.406], [3.032, 2.526, 6.673], [6.487, 8.022, 6.217], [5.645, 2.652, 6.155], [3.804, 6.349, 9.78], [9.346, 2.083, 6.129], [3.34, 6.514, 8.246], [2.411, 8.58, 6.22], [6.914, 4.845, 7.414], [6.824, 0.166, 13.094], [8.411, 7.38, 7.953], [0.151, 9.465, 9.802], [7.909, 10.164, 9.179], [0.877, 1.983, 10.23], [0.404, 7.352, 8.349], [8.251, 6.157, 5.63], [1.647, 2.975, 7.428], [6.047, 0.08, 6.064], [4.34, 8.017, 12.137], [5.942, 1.275, 8.4], [7.23, 3.85, 11.412], [10.173, 9.781, 5.805], [6.284, 10.371, 9.158], [8.738, 3.546, 5.646], [6.016, 7.874, 12.153], [0.667, 8.96, 8.37], [4.625, 1.729, 12.22], [10.717, 9.682, 16.812], [2.7, 1.336, 13.877], [4.224, 0.668, 16.278], [2.148, 4.055, 20.976], [9.145, 4.049, 20.982], [0.396, -0.086, 20.685], [0.401, 6.638, 22.078], [6.103, 9.597, 16.654], [4.879, 9.349, 18.315], [7.399, 5.164, 20.698], [5.679, 2.453, 15.908], [7.399, -0.085, 20.692], [5.65, 5.495, 22.509], [0.38, 2.635, 20.494], [3.897, 1.386, 22.078], [1.551, 6.997, 18.185], [2.146, 0.246, 22.495], [0.87, 4.235, 16.504], [5.645, 2.683, 22.462], [1.969, 1.582, 17.917], [2.156, 7.938, 22.441], [3.915, 7.888, 20.489], [0.392, 1.387, 22.077], [8.739, 9.071, 14.51], [3.906, 6.641, 22.077], [10.417, 7.373, 15.715], [9.152, 7.936, 22.455], [7.087, 2.699, 14.347], [2.152, 5.499, 22.501], [2.14, 2.685, 22.444], [5.651, 9.3, 20.973], [0.258, 0.319, 18.447], [9.148, 0.24, 22.502], [3.9, -0.085, 20.683], [5.656, 7.937, 22.452], [7.478, 2.337, 18.515], [7.78, 8.773, 12.755], [5.651, 4.05, 20.985], [2.693, 4.289, 18.823], [3.81, 0.673, 18.389], [8.956, 6.209, 17.487], [3.484, 9.825, 14.799], [5.642, 0.24, 22.5], [8.839, 3.926, 18.791], [9.443, 2.222, 15.974], [7.395, 1.387, 22.084], [5.329, 9.083, 14.959], [9.147, 9.3, 20.975], [9.077, 1.244, 18.487], [9.154, 5.493, 22.506], [3.905, 2.636, 20.496], [6.842, 6.328, 14.461], [3.903, 5.162, 20.693], [3.281, 7.86, 18.051], [2.258, 9.678, 18.86], [5.658, 1.436, 18.289], [2.979, 8.602, 16.237], [9.138, 2.684, 22.46], [7.393, 2.633, 20.499], [2.149, 9.304, 20.969], [9.514, 9.208, 18.919], [0.397, 5.161, 20.692], [10.297, 7.692, 17.885], [1.412, 9.611, 13.995], [9.39, 4.043, 16.773], [7.134, 3.479, 16.853], [7.024, 0.767, 16.098], [4.068, 3.53, 16.984], [8.405, 1.301, 14.618], [7.418, 8.204, 16.811], [0.395, 7.886, 20.492], [7.403, 6.64, 22.084], [8.358, 6.957, 15.57], [7.405, 7.885, 20.494], [0.585, 5.602, 15.13], [3.973, 6.713, 13.046], [9.129, 5.092, 15.113], [2.15, 3.326, 17.336], [3.504, 0.248, 11.309], [8.825, 9.78, 11.502], [5.661, 6.066, 13.163], [1.119, 0.706, 13.039], [4.317, 6.182, 17.792], [6.054, 4.574, 12.227], [9.952, 1.178, 13.381], [8.91, 7.053, 12.544], [7.5, 5.531, 18.758], [4.496, 3.175, 14.446], [10.583, 9.087, 15.081], [7.753, 4.461, 14.049]]}, "run_times": ["melt and quench of 2 cells with the learned potential PET-MAD, 64 runs (160 atoms): 3,092 to 6,317 s each on 4 vCPUs (AMD EPYC, Intel Xeon).", "r²SCAN relaxation, 128 runs (160 atoms): 94 to 675 s each on 16 vCPUs (AMD EPYC, Intel Xeon).", "HSE06 single point, 4 runs (160 atoms): 408 to 799 s each on 16 vCPUs (AMD EPYC, Intel Xeon)."]}